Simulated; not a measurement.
{"material": "P-3m1 Sb₂Te(0001) on P-31c Ti₆O(0001)", "family": "joints between two conductors", "design": {"substrate": "Ti6O", "film": "Sb2Te", "fit": 1}, "method": "One abrupt interface between two stoichiometric slabs in vacuum, at 0 K, with the film strained to the substrate. Indices are on the axes of each space group's standard setting. Each crystal was relaxed beforehand in r²SCAN+rVV10 in VASP. The learned potential PET-MAD ranked its faces and endings, and with D3 chose the arrangement, and but for magnetic metals and some other magnets set the film's thinning and inner displacements and each slab's far face, which DFT holds as they are. r²SCAN+rVV10 in our DFT code (PAW, 480 eV, dipole correction) relaxed up to 6 Å on each side of the interface, and the same atoms of each slab alone, for up to three pairs of endings. The values are those of the pair with the highest work of separation less the cost of its two cuts, which is the potential's less what the bare slabs gain in DFT.", "check_against_measurements": {"summary": "The works were compared with published values for 30 pairs. The 6 pairs of solid elements, whose values rest on estimated surface energies, were 0.27 J/m² off (root mean square), but the 24 of a metal on a carbide, nitride or boride, mostly measured as liquid drops and then raised by 28% (the median by which the solid metals' calculated surface energies exceed their liquids' measured surface tensions), were 1.3 J/m² too high on average, and their differences hardly beat predicting none (1.15 against 1.26 J/m²). The work functions of 41 faces, nearly all of elements, were 0.31 eV off, and 0.11 eV too low on average. Works between other compounds, and the distance, are unchecked. About a fifth of the library was added after this comparison: most of its magnets, ordered alloys and semimetals, every crystal of over 24 atoms, and those with Pr, Nd or a noble gas.", "properties": {"work of separation": {"bar": "missed, with an error in a change of 1.18 J/m², against a bar of 0.45 and 1.44 for predicting no change", "least_change_taken_as_resolved": "1.45 J/m²"}, "contact potential": {"bar": "missed, with an error in a change of 0.41 eV, against a bar of 0.30 and 0.82 for predicting no change", "least_change_taken_as_resolved": "0.45 eV"}}}, "warnings": ["Nothing tests how far the two crystals would react in time, or whether this interface could be grown. Other faces, endings or oxygen contents can give very different values."], "caution": "Some of these results are doubtful; see the notes after them.", "substrate": {"formula": "Ti6O", "space_group": "P-31c", "lattice_lengths_A": [5.097, 5.097, 9.437], "face": "(0001)", "cells_in_the_ending": 1, "outer_planes_before_relaxing": "Ti₃, Ti₃ at 2.2 Å", "on_the_relaxed_bare_face": "each element's outermost atom lies at a depth of 0.0 Å for Ti and 3.4 Å for O", "bare_work_function_eV": 4.65}, "film": {"formula": "Sb2Te", "space_group": "P-3m1", "lattice_lengths_A": [4.316, 4.316, 17.768], "face": "(0001)", "cells_in_the_ending": 1, "outer_planes_before_relaxing": "Sb, Sb at 1.5 Å", "on_the_relaxed_bare_face": "each element's outermost atom lies at a depth of 0.0 Å for Sb and 7.7 Å for Te", "note": "The lattice lengths are the unstrained crystal's, and the bare levels the strained film's.", "bare_work_function_eV": 4.58}, "fit": "4 cells of Sb₂Te(0001) on 3 of Ti₆O(0001), with [2-1-10] along [1-100], in 67.5 Å² and 99 atoms; the film is strained by +2.3% and +2.3% in the plane and −3.3% along its normal", "values": {"work_of_separation_J_per_m2": 2.28, "shortest_distance_across_A": 2.72, "contact_potential_eV": -0.07}, "standard_errors": {}, "definitions": {"work_of_separation_J_per_m2": "The energy to part the interface into two relaxed slabs, with the film still strained.", "shortest_distance_across_A": "The shortest distance between an atom of the substrate and one of the film.", "contact_potential_eV": "The film's work function less the substrate's, on the bare faces that join."}, "search": ["the learned potential PET-MAD, with D3's dispersion, relaxed 64 placings of 4 pairs of endings, and has a work of separation of 2.46 J/m² for this one", "Ti₆O ends, before relaxing and in one cell of its face, in Ti₃, Ti₃ at 2.2 Å", "Sb₂Te ends, before relaxing and in one cell of its face, in Sb, Sb at 1.5 Å"], "other_endings": ["in the same DFT with Sb₂Te ending in Te, Sb at 1.7 Å, which ranks 0.38 J/m² behind: contact potential +0.07 eV and work of separation 1.91 J/m², with a bare work function of 4.72 eV for Sb₂Te and Te–Ti nearest across (its joined cell's furthest atom, of Te, moved 0.25 Å)", "in the same DFT with Ti₆O ending in O, Ti₃ at 1.2 Å, which ranks 1.24 J/m² behind: contact potential +0.48 eV and work of separation 1.03 J/m², with a bare work function of 4.11 eV for Ti₆O and Sb–O nearest across (its joined cell's furthest atom, of Sb, moved 1.49 Å; less sure, for a rearranged joined cell)"], "bonding": "shortest distance across 2.72 Å (Sb–Ti, the film's atom first); contacts within 1.17 times their covalent radii and 0.7 Å of both atoms' shortest: Sb–Ti 22.2 per nm² at 2.72–3.03 Å", "structure": {"cell_A": [[0.0, 8.829, 0.0], [-7.646, -4.414, 0.0], [0.0, 0.0, 43.2]], "symbols": "O Ti Ti Ti Ti Ti Ti O Ti Ti Ti Ti Ti Ti O Ti Ti Ti Ti Ti Ti O Ti Ti Ti Ti Ti Ti O Ti Ti Ti Ti Ti Ti O Ti Ti Ti Ti Ti Ti O Ti Ti Ti Ti Ti Ti O Ti Ti Ti Ti Ti Ti O Ti Ti Ti Ti Ti Ti Te Sb Te Sb Te Sb Sb Sb Sb Te Sb Te Sb Te Sb Sb Sb Sb Te Sb Te Sb Te Sb Sb Sb Sb Te Sb Te Sb Te Sb Sb Sb Sb", "substrate_atoms": 63, "positions_from_the_learned_potential_A": [[-2.55, 1.47, 6.81], [-1.73, 2.89, 7.82], [-1.73, 0.05, 7.82], [-4.2, 1.46, 7.82], [-5.94, 1.48, 10.05], [-5.94, 4.4, 10.05], [-3.42, 2.94, 10.04], [-5.1, 2.94, 11.26], [-4.26, 1.48, 12.5], [-4.25, 4.4, 12.5], [-6.78, 2.95, 12.5], [-3.39, 2.94, 14.75], [-3.4, 0.03, 14.74], [-0.86, 1.48, 14.74], [-2.55, 1.5, 15.96], [-1.74, 2.95, 17.2], [-1.7, 0.02, 17.11], [-4.22, 1.5, 17.18], [-5.94, 1.46, 19.39], [-5.96, 4.36, 19.46], [-3.42, 2.96, 19.51], [-5.1, 5.88, 6.81], [-4.28, -1.52, 7.82], [-4.28, 4.46, 7.82], [-6.74, -2.95, 7.82], [-0.84, 1.48, 10.05], [-0.84, 4.4, 10.05], [-5.97, -1.47, 10.04], [-0.0, 2.94, 11.26], [-6.81, -2.93, 12.5], [-6.8, -0.02, 12.5], [-1.68, 2.95, 12.5], [-5.93, -1.49, 14.77], [-5.94, 4.44, 14.76], [-3.41, 5.89, 14.76], [-5.09, 5.89, 16.0], [-4.26, -1.48, 17.22], [-4.26, 4.43, 17.23], [-6.76, -2.94, 17.23], [-0.88, 1.45, 19.35], [-0.85, 4.43, 19.44], [-5.93, -1.5, 19.57], [-0.0, 5.88, 6.81], [-6.83, 2.89, 7.82], [-6.82, 0.05, 7.82], [-1.65, 5.88, 7.82], [-3.39, 5.9, 10.05], [-3.39, -0.02, 10.05], [-0.87, 7.35, 10.04], [-2.55, -1.47, 11.26], [-1.71, 5.9, 12.5], [-1.7, -0.02, 12.5], [-4.23, -1.46, 12.5], [-0.83, 7.34, 14.74], [-0.84, 4.43, 14.75], [-5.96, 1.46, 14.75], [-7.63, 1.46, 15.98], [-6.79, 2.93, 17.17], [-6.8, -0.01, 17.23], [-1.67, 5.88, 17.18], [-3.36, 5.89, 19.42], [-3.34, 0.03, 19.35], [-0.89, 7.45, 19.33], [-3.05, 6.95, 36.39], [-1.77, 4.74, 34.76], [-4.33, 4.75, 32.83], [-3.05, 6.95, 30.96], [-1.78, 4.74, 29.32], [-4.32, 4.74, 26.88], [-3.05, 6.94, 25.38], [-1.79, 4.71, 23.44], [-4.38, 4.79, 21.81], [-3.05, 2.54, 36.39], [-1.77, 0.33, 34.76], [-4.33, 0.33, 32.83], [-3.05, 2.54, 30.96], [-1.78, 0.33, 29.32], [-4.32, 0.33, 26.88], [-3.06, 2.54, 25.41], [-1.71, 0.0, 21.75], [-4.67, 0.32, 21.72], [-6.87, 4.74, 36.39], [-5.6, 2.54, 34.76], [-0.5, 6.95, 32.83], [-6.88, 4.75, 30.96], [-5.6, 2.54, 29.32], [-0.5, 6.95, 26.88], [-6.87, 4.73, 25.4], [-5.55, 2.57, 23.48], [-0.09, 6.29, 21.63], [-6.87, 0.33, 36.39], [-5.6, -1.88, 34.76], [-0.5, 2.54, 32.83], [-6.88, 0.33, 30.96], [-5.6, -1.88, 29.32], [-0.5, 2.53, 26.88], [-6.89, 0.33, 25.38], [-5.63, -1.86, 23.47], [-0.41, 2.71, 21.76]], "relaxed_positions_A": [[-2.55, 1.47, 6.81], [-1.73, 2.89, 7.82], [-1.73, 0.05, 7.82], [-4.2, 1.46, 7.82], [-5.94, 1.48, 10.05], [-5.94, 4.4, 10.05], [-3.42, 2.94, 10.04], [-5.1, 2.94, 11.26], [-4.26, 1.48, 12.5], [-4.25, 4.4, 12.5], [-6.78, 2.95, 12.5], [-3.39, 2.95, 14.74], [-3.41, 0.04, 14.73], [-0.86, 1.5, 14.73], [-2.55, 1.51, 15.95], [-1.76, 2.96, 17.23], [-1.7, 0.02, 17.09], [-4.22, 1.52, 17.2], [-5.95, 1.48, 19.41], [-5.99, 4.39, 19.46], [-3.43, 2.97, 19.51], [-5.1, 5.88, 6.81], [-4.28, -1.52, 7.82], [-4.28, 4.46, 7.82], [-6.74, -2.95, 7.82], [-0.84, 1.48, 10.05], [-0.84, 4.4, 10.05], [-5.97, -1.47, 10.04], [-0.0, 2.94, 11.26], [-6.81, -2.93, 12.5], [-6.8, -0.02, 12.5], [-1.68, 2.95, 12.5], [-5.93, -1.48, 14.75], [-5.95, 4.45, 14.76], [-3.42, 5.9, 14.75], [-5.09, 5.9, 16.0], [-4.28, -1.47, 17.24], [-4.27, 4.44, 17.25], [-6.75, -2.93, 17.25], [-0.89, 1.44, 19.32], [-0.86, 4.42, 19.46], [-5.94, -1.45, 19.57], [-0.0, 5.88, 6.81], [-6.83, 2.89, 7.82], [-6.82, 0.05, 7.82], [-1.65, 5.88, 7.82], [-3.39, 5.9, 10.05], [-3.39, -0.02, 10.05], [-0.87, 7.35, 10.04], [-2.55, -1.47, 11.26], [-1.71, 5.9, 12.5], [-1.7, -0.02, 12.5], [-4.23, -1.46, 12.5], [-0.83, 7.34, 14.74], [-0.84, 4.44, 14.74], [-5.96, 1.47, 14.74], [-7.63, 1.46, 15.98], [-6.8, 2.93, 17.2], [-6.81, 0.0, 17.26], [-1.67, 5.88, 17.2], [-3.36, 5.93, 19.4], [-3.33, 0.05, 19.31], [-0.91, 7.48, 19.3], [-3.06, 6.87, 36.46], [-1.78, 4.67, 34.83], [-4.34, 4.67, 32.91], [-3.06, 6.87, 31.03], [-1.79, 4.67, 29.39], [-4.33, 4.66, 26.96], [-3.04, 6.89, 25.45], [-1.75, 4.6, 23.45], [-4.29, 4.77, 21.81], [-3.06, 2.46, 36.46], [-1.78, 0.25, 34.83], [-4.34, 0.25, 32.91], [-3.06, 2.46, 31.03], [-1.79, 0.25, 29.39], [-4.33, 0.25, 26.96], [-3.06, 2.45, 25.46], [-1.69, -0.02, 21.72], [-4.63, 0.24, 21.71], [-6.88, 4.67, 36.46], [-5.61, 2.46, 34.83], [-0.51, 6.87, 32.91], [-6.88, 4.67, 31.03], [-5.61, 2.46, 29.39], [-0.51, 6.87, 26.96], [-6.89, 4.67, 25.44], [-5.6, 2.42, 23.45], [-0.17, 6.26, 21.62], [-6.88, 0.25, 36.46], [-5.61, -1.95, 34.83], [-0.51, 2.46, 32.91], [-6.88, 0.25, 31.03], [-5.61, -1.96, 29.39], [-0.51, 2.46, 26.96], [-6.87, 0.29, 25.38], [-5.65, -1.92, 23.47], [-0.35, 2.64, 21.74]], "largest_force_eV_per_A": 0.044}, "notes_on_the_results": {"warnings": ["Sb₂Te has few states at its Fermi level, which its faces, strain or doping can therefore move, and it's calculated without spin–orbit coupling.", "The joined cell has rearranged, moving an atom of Sb in Sb₂Te by 1.5 Å, and another search could end elsewhere."]}, "run_times": ["structure search with the learned potential PET-MAD and D3 (99 atoms): 217 s on 16 vCPUs (AMD EPYC).", "r²SCAN+rVV10 relaxation of a slab in our DFT code, 7 runs (36 to 99 atoms): 21 to 786 s each on 16 vCPUs (Intel Xeon).", "r²SCAN+rVV10 single point of a slab in our DFT code, 3 runs (99 atoms): 373 to 820 s each on 60 vCPUs (AMD EPYC).", "r²SCAN+rVV10 single point of a slab in our DFT code, 4 runs (36 to 63 atoms): 65 to 698 s each on 16 vCPUs (AMD EPYC, Intel Xeon)."]}